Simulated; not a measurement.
{"material": "amorphous Zn₇₁Ga₂₉ oxide", "family": "amorphous oxide semiconductors", "design": {"base": "Zn", "second": "Ga", "second_percent": 29, "third": null, "third_percent": 0, "fourth": null, "fourth_percent": 0}, "nominal_atomic_percent": {"Ga": 13.52, "O": 53.38, "Zn": 33.1}, "method": "One cell of this glass, which learned potentials quenched from the melt and DFT then relaxed. One cell's values scatter about the glass's. Springs kept the hot anions from pairing. So fast a quench leaves more disorder than a real glass has, and the composition may really crystallise or unmix. VASP then calculated the cells in r²SCAN+rVV10 at one k-point, without spin. A cell counts as relaxed if no force is over 0.15 eV/Å. A learned potential proposes how the ions follow a strain or a field, and directions in which it slides are pinned. That can leave one cell's modulus a fifth too high. The moduli are Voigt's averages, an upper bound. Neighbours are counted within 1.32 times the cation's usual distance to its three nearest anions, and their means are over the cations. The mean bond length averages each kind of bond's median. The formation energy is from the elements' crystals and molecules, whose runs had their own cutoff and k-meshes, with no correction. The electrons' responses are plain r²SCAN's. ε∞ is from our DFT code, by perturbation theory on a 3×3×3 mesh, with the cells as VASP had relaxed them. The ions' part of κ is VASP's, with Born charges from a finite field at one k-point. The spectrum is VASP's, of independent electrons on a 3×3×3 mesh, with the empty bands raised by HSE06's shift. Tauc's line is fitted where α is 30,000 to 200,000 per cm, and no gap is given where it ends well below the cells' lowest transitions. The index is at 633 nm, from our DFT code's ε∞, with that spectrum's dispersion.", "check_against_measurements": {"summary": "Against measurements on dense films and bulk glasses of oxides and oxynitrides, this method's mean error, and its root-mean-square error in a change, were: density 1% low and 5% (45 cases); Young's modulus 18% low and 21% (29 cases); index 1% high and 3% (34 cases); dielectric constant κ 3% low and 37% (76 cases); Tauc gap 13% low and 23% (31 cases, and 1 with no value). Over amorphous materials of all sorts, they were 1% high and 2% for 50 bond lengths, and 1% high and 13% for 53 coordination numbers. No formation energy or thermal conductivity was compared. Those cases had ε∞ from VASP's finite field at one k-point, so the index and κ with our DFT code's ε∞ haven't been compared with measurements.", "properties": {"density": {"bar": "met", "least_change_taken_as_resolved": "12%"}, "Young's modulus": {"bar": "missed, with an error in a change of 21% (23% among films), against a bar of 11% and 64% for predicting no change", "least_change_taken_as_resolved": "26%"}, "refractive index": {"bar": "missed, with an error in a change of 4.1% among films, against a bar of 3.5% and 19% for predicting no change", "least_change_taken_as_resolved": "7%"}, "dielectric constant κ": {"bar": "missed, with an error in a change of 37% (45% among films), against a bar of 15% and 90% for predicting no change", "least_change_taken_as_resolved": "57%"}, "mean bond length": {"bar": "missed, with an error in a change of 2.7% among films, against a bar of 2% and 22% for predicting no change", "least_change_taken_as_resolved": "4%"}, "mean coordination number": {"bar": "missed, with an error in a change of 13% (15% among films), against a bar of 10% and 69% for predicting no change", "least_change_taken_as_resolved": "17%"}}}, "atoms_in_the_cell": {"Ga": 14, "O": 55, "Zn": 34}, "density_g_per_cm3": 5.469, "youngs_modulus_gpa": 101.692, "mean_coordination": 4.188, "mean_bond_length_angstrom": 1.958, "formation_energy_ev_per_atom": -1.709, "static_dielectric_constant": 12.888, "refractive_index": 2.042, "bulk_modulus_gpa": 102.82, "shear_modulus_gpa": 38.082, "electronic_dielectric_constant": 3.976, "hse06_gap_between_levels_at_gamma_ev": 2.687, "failures": [], "structure_from_the_learned_potential": {"cubic_cell_side_angstrom": 10.766, "positions_angstrom": {"Ga": [[7.504, 2.964, 9.802], [9.86, 3.662, 6.852], [4.61, 4.062, 1.004], [7.864, 7.863, 9.606], [4.203, 0.031, 3.706], [2.714, 1.929, 10.676], [10.433, 4.544, 2.141], [1.961, 5.089, 0.089], [9.252, 9.119, 4.337], [0.461, 10.701, 10.511], [5.219, 6.431, 2.877], [6.301, 8.583, 4.892], [5.458, 7.683, 7.808], [4.018, 1.816, 7.634]], "O": [[6.191, 2.918, 0.465], [5.41, 1.398, 3.862], [10.133, 4.082, 8.547], [0.654, 5.584, 3.43], [7.613, 9.861, 4.742], [1.712, 5.546, 6.031], [3.715, 1.193, 9.351], [6.593, 7.367, 6.329], [8.89, 3.262, 0.253], [4.414, 10.187, 1.973], [2.195, 8.409, 7.191], [6.139, 7.165, 9.396], [8.63, 2.458, 6.117], [7.095, 0.033, 1.87], [3.114, 3.456, 4.164], [3.026, 5.192, 1.598], [5.611, 4.62, 2.499], [9.589, 8.053, 2.889], [1.613, 6.117, 9.294], [8.969, 6.764, 8.658], [8.275, 2.342, 3.266], [0.526, 2.627, 6.191], [8.125, 8.02, 0.655], [7.927, 9.396, 8.581], [10.168, 10.743, 3.915], [0.167, 5.509, 0.64], [4.619, 9.376, 4.89], [6.803, 3.897, 8.394], [3.756, 2.41, 1.382], [5.714, 1.324, 7.227], [1.964, 0.413, 0.604], [2.467, 0.599, 3.745], [9.733, 7.872, 5.686], [1.447, 8.351, 4.548], [4.381, 6.21, 7.352], [6.707, 7.262, 3.636], [0.142, 1.112, 9.118], [4.939, 9.411, 7.813], [4.057, 6.322, 4.348], [0.378, 2.846, 2.376], [10.453, 10.577, 6.753], [1.633, 3.333, 10.312], [3.534, 3.6, 7.422], [5.122, 7.5, 1.44], [2.809, 0.788, 6.704], [7.978, 1.25, 9.245], [6.33, 4.079, 5.284], [9.78, 0.108, 0.916], [5.898, 10.421, 10.395], [3.267, 8.478, 10.197], [0.094, 9.036, 9.831], [8.678, 4.991, 2.666], [9.22, 5.114, 5.836], [1.148, 8.877, 1.782], [4.196, 4.997, 10.176]], "Zn": [[0.553, 8.922, 6.305], [9.814, 1.406, 2.395], [5.416, 1.045, 1.112], [1.662, 8.114, 9.116], [0.01, 6.134, 5.234], [9.934, 8.813, 1.024], [5.056, 3.26, 4.022], [2.201, 2.282, 2.846], [4.496, 6.935, 10.513], [0.759, 7.395, 2.872], [10.294, 5.747, 9.517], [2.209, 3.508, 5.848], [2.881, 9.395, 1.152], [7.213, 0.739, 3.668], [1.086, 1.09, 7.412], [6.122, 9.16, 1.277], [5.069, 4.619, 8.504], [7.589, 3.509, 1.795], [1.219, 10.008, 3.445], [2.525, 5.4, 7.789], [7.939, 0.277, 0.161], [5.422, 5.687, 5.726], [9.387, 10.594, 8.374], [2.584, 5.18, 3.485], [8.495, 6.795, 6.813], [10.492, 2.851, 9.986], [6.513, 10.765, 8.422], [8.19, 3.963, 4.492], [9.909, 1.181, 5.422], [3.526, 9.79, 6.536], [6.823, 2.777, 6.759], [4.192, 10.048, 9.565], [2.735, 7.251, 5.559], [8.157, 6.86, 2.321]]}}, "structure_relaxed_by_dft": {"cubic_cell_side_angstrom": 10.739, "positions_angstrom": {"Ga": [[7.513, 2.969, 9.768], [9.821, 3.65, 6.845], [4.604, 4.05, 0.992], [7.838, 7.849, 9.579], [4.18, 0.03, 3.71], [2.71, 1.919, 10.656], [10.389, 4.517, 2.128], [1.963, 5.095, 0.093], [9.227, 9.103, 4.339], [0.471, 10.658, 10.486], [5.199, 6.413, 2.863], [6.277, 8.567, 4.886], [5.433, 7.67, 7.786], [4.018, 1.823, 7.613]], "O": [[6.175, 2.909, 0.44], [5.395, 1.391, 3.88], [10.068, 4.052, 8.554], [0.638, 5.549, 3.426], [7.587, 9.846, 4.754], [1.699, 5.533, 6.02], [3.733, 1.198, 9.335], [6.574, 7.341, 6.314], [8.882, 3.257, 0.286], [4.415, 10.16, 1.978], [2.196, 8.388, 7.176], [6.121, 7.125, 9.371], [8.613, 2.428, 6.098], [7.09, 0.045, 1.883], [3.106, 3.443, 4.145], [3.038, 5.21, 1.603], [5.624, 4.605, 2.482], [9.571, 8.034, 2.883], [1.6, 6.106, 9.269], [8.948, 6.743, 8.641], [8.253, 2.349, 3.264], [0.526, 2.631, 6.172], [8.073, 8.013, 0.665], [7.909, 9.376, 8.542], [10.14, 10.718, 3.885], [0.165, 5.518, 0.649], [4.58, 9.329, 4.884], [6.812, 3.907, 8.357], [3.756, 2.399, 1.394], [5.708, 1.314, 7.191], [1.973, 0.398, 0.619], [2.442, 0.596, 3.753], [9.707, 7.849, 5.682], [1.45, 8.319, 4.529], [4.353, 6.204, 7.324], [6.687, 7.259, 3.615], [0.16, 1.112, 9.1], [4.929, 9.405, 7.796], [4.046, 6.301, 4.341], [0.37, 2.819, 2.358], [10.44, 10.558, 6.723], [1.637, 3.333, 10.29], [3.541, 3.608, 7.399], [5.077, 7.498, 1.435], [2.803, 0.806, 6.678], [7.983, 1.252, 9.205], [6.314, 4.072, 5.267], [9.746, 0.093, 0.895], [5.906, 10.387, 10.376], [3.254, 8.46, 10.16], [0.07, 9.0, 9.795], [8.639, 4.981, 2.662], [9.185, 5.103, 5.826], [1.153, 8.832, 1.761], [4.177, 4.978, 10.136]], "Zn": [[0.555, 8.894, 6.289], [9.758, 1.395, 2.36], [5.409, 1.04, 1.117], [1.647, 8.094, 9.089], [0.001, 6.124, 5.223], [9.905, 8.776, 1.02], [5.039, 3.249, 4.016], [2.187, 2.266, 2.835], [4.475, 6.918, 10.478], [0.756, 7.357, 2.861], [10.263, 5.724, 9.507], [2.203, 3.511, 5.826], [2.903, 9.334, 1.164], [7.204, 0.751, 3.691], [1.086, 1.104, 7.396], [6.138, 9.126, 1.295], [5.077, 4.619, 8.475], [7.534, 3.508, 1.803], [1.209, 9.974, 3.416], [2.523, 5.386, 7.776], [7.909, 0.269, 0.152], [5.406, 5.668, 5.711], [9.37, 10.58, 8.34], [2.566, 5.169, 3.484], [8.465, 6.765, 6.798], [10.479, 2.833, 9.991], [6.502, 0.007, 8.393], [8.171, 3.976, 4.472], [9.921, 1.194, 5.381], [3.501, 9.777, 6.527], [6.816, 2.768, 6.726], [4.187, 10.027, 9.546], [2.74, 7.232, 5.551], [8.137, 6.842, 2.324]]}}, "run_times": ["r²SCAN response to a field in our DFT code, 4 runs (103 atoms): 25 to 29 s each on one H100."]}